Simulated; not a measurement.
{"formula": "V2Se", "space_group": "C2/m", "property": "surface energy and work function", "of": {"face": "(2 0 1)", "termination": "Se, with V at 0.51 Å and V at 1.50 Å beneath it as cut"}, "method": {"name": "r²SCAN on a slab", "program": "dft", "known_error": "In our r²SCAN tests on four faces of Fe and Ni, work functions were 0.25 to 1.0 eV too low, and Fe's mean surface energy matched measurement; other magnets' are untested."}, "notes": ["The slab was started in the crystal's magnetic order, and no other was tried at the face.", "The surface stress is rough: in our test on one face of a metal, it went from 0.8 to 1.9 N/m with the mesh and the thickness.", "The moments are sizes, for each element's outermost atoms, however deep those lie. Each is within a sphere whose radius is about 0.4 of its atom's shortest bond, so a change in that bond at the face changes the value by that alone.", "The cut isn't flat, but goes round some atoms.", "The cut breaks 20.0 V–V (2.77 to 3.15 Å) and 11.4 V–Se (2.54 to 2.63 Å) bonds per nm², for the two new faces together.", "The slab is bare and stoichiometric. A learned potential (PET-OMat) chose its cut and starting positions, from which r²SCAN relaxed it. A reconstruction may have been missed, and no other thickness was tried.", "The remaining notes are on the crystal's structure and ground state.", "r²SCAN can give a metal moments that are too large, or that the real one lacks, and can choose the wrong order.", "r²SCAN's large moments on V made several metals' volumes over 5% too large in our tests."], "values": {"surface_energy_J_per_m2": 1.08, "work_function_eV": 4.05, "tensile_surface_stress_averaged_over_directions_N_per_m": -0.2, "outer_atoms_move_out_from_slab_middle_A": {"Se": 0.09}, "moment_within_spheres_of_topmost_atoms_μB": {"V": 1.72}, "their_moment_within_spheres_in_the_crystal_μB": {"V": 1.31}}, "structure": {"cell": {"a": 13.33, "b": 3.294, "c": 8.713, "beta": 86.57}, "sites": [["V", "4i", 0.0834, 0, 0.0871], ["V", "4i", 0.2104, 0, 0.3618], ["V", "4i", 0.2618, 0, 0.883], ["V", "4i", 0.4099, 0, 0.1451], ["Se", "4i", 0.1489, 0, 0.6435], ["Se", "4i", 0.4278, 0, 0.6973]], "relaxed_in": "r²SCAN", "starting_structure": "a calculated one from the Alexandria database", "slab": {"atoms": 48, "thickness_A": 10.9, "surface_cell": {"a": 3.29, "b": 21.3, "gamma": 90.0}}}, "ground_state": {"method": "r²SCAN", "program": "dft", "energy_above_hull_meV_per_atom": 115, "magnetic_order": "antiferromagnetic"}, "run_times": {"this_property": ["The learned potential PET-OMat, first guess at the structure, which DFT may not use (24 atoms): 10 s on 4 vCPUs (AMD EPYC).", "The learned potential PET-OMat, screening and relaxations of candidate slabs, 3 runs (at most 96 atoms): from 47 s (1 face) to 4.1 min (13 faces) on 16 vCPUs (AMD EPYC), summing to 7.2 min.", "r²SCAN relaxation in a fixed cell, 3 runs (spin-polarised, cell with vacuum): from 84 s (24 atoms, 55 k-points, 6 steps) to 2.4 min (48 atoms, 22 k-points, 8 steps) on 16 vCPUs (AMD EPYC), summing to 5.4 min.", "r²SCAN single point, 6 runs (spin-polarised): from 72 s (24 atoms, 680 k-points) to 2.0 min (48 atoms, 85 k-points, cell with vacuum) on 16 vCPUs, summing to 8.8 min.", "Together these used 5.7 vCPU-hours.", "These runs were for 3 cuts of its faces together."]}}